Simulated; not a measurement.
{"formula": "BaMg(CO3)2", "space_group": "R-3c", "property": "Raman spectrum", "method": {"name": "harmonic modes at Γ, from force constants, Born charges and Raman tensors by perturbation theory in r²SCAN, with Placzek's formula for a powder's areas at 532 nm and 300 K, off resonance", "program": "The DFT code, with our own scripts for the modes, their symmetries and their areas", "known_error": "In our tests on 40 insulators, half of 110 measured Raman lines were met within 1.4%, and nine in ten within 7%; the line of largest area was the one that is measured strongest in 8 of 10 crystals (whose spectra we took from memory), and no efficiency was set against a measured one."}, "notes": ["Strongest means of largest area. Widths aren't calculated, and a narrow line may stand taller.", "Only a few kinds of bond are examined in naming a mode's motion, so it may also stretch others.", "The remaining notes are on the crystal's structure and ground state.", "The gap in r²SCAN is typically 20 to 30% too narrow, by our tests."], "structure": {"cell": {"a": 5.025, "c": 33.489}, "sites": [["Ba", "6a", 0, 0, 0.25], ["Mg", "6b", 0, 0, 0], ["C", "12c", 0, 0, 0.1306], ["O", "36f", 0.0418, 0.4821, 0.2962]], "relaxed_in": "r²SCAN", "starting_structure": "a calculated one from the Materials Project"}, "values": {"lines_allowed_by_symmetry": 13, "strongest_line_cm-1": 121, "strongest_line_percent_of_area": 53, "strongest_line_efficiency_1e-9_per_cm_per_sr": 85, "total_efficiency_1e-9_per_cm_per_sr": 160, "lines": [{"frequency_cm-1": 35, "symmetry": "Eg", "area_percent_of_strongest": null, "kinetic_energy_and_motion": "O 50%, Ba 43%"}, {"frequency_cm-1": 95, "symmetry": "A1g", "area_percent_of_strongest": 3, "kinetic_energy_and_motion": "O 98%; turns CO₃ groups"}, {"frequency_cm-1": 107, "symmetry": "Eg", "area_percent_of_strongest": 15, "kinetic_energy_and_motion": "Ba 54%, O 42%"}, {"frequency_cm-1": 121, "symmetry": "Eg", "area_percent_of_strongest": 100, "kinetic_energy_and_motion": "O 86%; shifts CO₃ groups"}, {"frequency_cm-1": 244, "symmetry": "Eg", "area_percent_of_strongest": 5, "kinetic_energy_and_motion": "O 91%"}, {"frequency_cm-1": 273, "symmetry": "Eg", "area_percent_of_strongest": 17, "kinetic_energy_and_motion": "O 94%; turns CO₃ groups"}, {"frequency_cm-1": 300, "symmetry": "A1g", "area_percent_of_strongest": 3, "kinetic_energy_and_motion": "O 79%, C 21%; shifts CO₃ groups"}, {"frequency_cm-1": 700, "symmetry": "Eg", "area_percent_of_strongest": "<1", "kinetic_energy_and_motion": "O 91%; bends CO₃ groups"}, {"frequency_cm-1": 701, "symmetry": "Eg", "area_percent_of_strongest": 7, "kinetic_energy_and_motion": "O 92%; bends CO₃ groups"}, {"frequency_cm-1": 874, "symmetry": "A1g", "area_percent_of_strongest": "<1", "kinetic_energy_and_motion": "C 77%, O 23%; bends CO₃ groups"}, {"frequency_cm-1": 1126, "symmetry": "A1g", "area_percent_of_strongest": 36, "kinetic_energy_and_motion": "O 100%; stretches C–O symmetrically"}, {"frequency_cm-1": 1430, "symmetry": "Eg", "area_percent_of_strongest": 1, "kinetic_energy_and_motion": "C 73%, O 27%; stretches C–O antisymmetrically"}, {"frequency_cm-1": 1453, "symmetry": "Eg", "area_percent_of_strongest": 1, "kinetic_energy_and_motion": "C 73%, O 27%; stretches C–O antisymmetrically"}], "optical_modes_by_where_symmetry_allows_them": {"Raman": "4A1g + 9Eg", "infrared": "5A2u + 10Eu", "neither Raman nor infrared": "5A1u + 5A2g"}, "mean_electronic_permittivity": 2.69}, "ground_state": {"method": "r²SCAN", "program": "dft", "energy_above_hull_meV_per_atom": 1, "magnetic_order": "none"}, "notes_on_the_results": {"notes": ["Its lines under 50 cm⁻¹ aren't counted among the strongest, in the shares or in the efficiencies. They lie close to the laser's own line, and their areas go nearly as the inverse square of an unsure frequency. As calculated, and in percent of the strongest line above 50 cm⁻¹, the area is 40 at 35 cm⁻¹.", "A separate calculation of its harmonic spectrum, by frozen waves, found no imaginary mode at its own wavevectors.", "The remaining notes are on the crystal's structure and ground state.", "The crystal's relaxation began in space group C2/c with 20 atoms in the primitive cell, and ended within 0.03 Å of the higher symmetry of space group R-3c."]}, "run_times": {"this_property": ["r²SCAN DFPT Γ-point phonons, permittivity and Born charges with their ground state (20 atoms, 36 k-points, further k-points of its own for the field's response): 33 s on 16 vCPUs (AMD EPYC).", "r²SCAN DFPT Raman tensors and χ⁽²⁾ with their ground state (20 atoms, 18 k-points, 5×5×5 k-mesh for the density and further k-points of its own for the field's response): 61 s on 16 vCPUs (Intel Xeon).", "Together these used 25 vCPU-minutes."]}}